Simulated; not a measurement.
{"formula": "Cr2O3", "space_group": "R-3c", "property": "the optical frequencies, with the atoms that move in each", "method": {"name": "lattice dynamics at Γ, starting from the crystal as relaxed in vdW-DF-cx", "program": "VASP 6.6.1", "run_in": "vdW-DF-cx", "as_run": ["VASP calculated the vibrations at Γ from displacements in vdW-DF-cx, for the relaxed crystal, in its magnetic order."], "in_general": "The harmonic frequencies at the zone centre of the primitive cell are calculated in the ground state's own method and magnetic order, for a metal or an insulator. They leave out the longitudinal shift, anharmonicity and the rest of the zone, so they can't show that a crystal is stable. Against 15 or more crystals' measurements, r²SCAN's and HSE06's highest frequency was typically 2 or 3% off, more if soft. Our DFT code gives the force constants, or VASP the forces on displaced atoms, from which our own scripts take them. The scripts impose the crystal's symmetry and the acoustic sum rule, and find the modes."}, "notes": ["VASP calculated the vibrations at Γ from displacements in vdW-DF-cx, for the relaxed crystal, in its magnetic order."], "structure": {"cell": {"a": 4.873, "c": 13.734}, "sites": [["Cr", "12c", 0, 0, 0.1556], ["O", "18e", 0.314, 0, 0.25]], "relaxed_in": "vdW-DF-cx", "starting_structure": "a measured one from the Crystallography Open Database"}, "values": {"lowest_optical_vibration_at_Γ_in_cm⁻¹": 240, "highest_vibration_at_Γ_without_the_longitudinal_shift_in_cm⁻¹": 639}, "notes_on_the_results": {"notes": ["Optical vibrations at Γ in cm⁻¹, each with the element that has the largest share of its kinetic energy: 240 (×2, 85% Cr), 249 (89% Cr), 259 (95% Cr), 299 (×2, 94% Cr), 315 (×2, 63% Cr), 374 (×2, 57% O), 384 (84% O), 399 (98% Cr), 426 (×2, 93% O), 452 (96% O), 501 (×2, 99% O), 512 (×2, 81% O), 516 (89% O), 535 (85% O), 574 (98% O), 598 (×2, 92% O), 622 (×2, 89% O), 639 (99% O). In a polar crystal these are the transverse frequencies.", "Each element's frequency in cm⁻¹, if one of its atoms moved in every primitive cell, all in step, with the other atoms held, as a root mean square over sites and directions: Cr 313 and O 495. The root mean square of all the frequencies at Γ, with the three acoustic ones as zero, is 431 cm⁻¹."]}, "run_times": {"this_calculation": ["VASP, vdW-DF-cx forces in one displaced cell for Γ phonons, 5 runs (10 atoms, 196 k-points, spin-polarised): 3.7 to 5.5 min each on 16 vCPUs, summing to 22 min."]}}